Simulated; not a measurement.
{"formula": "Na4In3GaS8", "space_group": "R-3m", "property": "electric field gradients and quadrupole couplings", "method": {"name": "r²SCAN", "program": "dft", "known_error": "In our tests on 74 crystals, 83 quadrupole couplings of various elements lay typically 10% from the measured ones, and within 25% four times in five, though small ones can be far off."}, "notes": ["The gradients are for atoms at rest. Vzz is the tensor's principal value of largest size. A coupling is the size of eQVzz/h, for the isotope's tabulated quadrupole moment Q (Stone, IAEA, INDC(NDS)-0833, 2021). A site's number counts its element's sites in the structure's order.", "Spin–orbit coupling is left out, which can move the gradients at and beside In. In our tests it moved some heavy elements' by next to nothing, and Bi's in Bi₂Se₃ by over half.", "The remaining notes are on the crystal's structure and ground state.", "The gap in r²SCAN is typically 20 to 30% too narrow, by our tests."], "caution": "Some of these results are doubtful; see the notes after them.", "structure": {"cell": {"a": 7.545, "c": 19.862}, "sites": [["Na", "3a", 0, 0, 0], ["Na", "9e", 0.5, 0, 0], ["In", "9d", 0.5, 0, 0.5], ["Ga", "3b", 0, 0, 0.5], ["S", "6c", 0, 0, 0.2404], ["S", "18h", 0.1602, 0.8398, 0.5715]], "relaxed_in": "r²SCAN", "starting_structure": "a calculated one from the Alexandria database"}, "values": {"sites": {"Na1": {"Vzz_1e21_V_per_m2": -0.169, "asymmetry": 0.0, "isotope": "23Na", "quadrupole_coupling_size_MHz": 0.425, "highest_NQR_line_MHz": 0.212}, "Na2": {"Vzz_1e21_V_per_m2": -0.33, "asymmetry": 0.23, "isotope": "23Na", "quadrupole_coupling_size_MHz": 0.824, "highest_NQR_line_MHz": 0.416}, "In": {"Vzz_1e21_V_per_m2": 1.54, "asymmetry": 0.26, "isotope": "115In", "quadrupole_coupling_size_MHz": 28.8, "highest_NQR_line_MHz": 4.77}, "Ga": {"Vzz_1e21_V_per_m2": 0.45, "asymmetry": 0.0, "Vzz_axis": "along c", "isotope": "69Ga", "quadrupole_coupling_size_MHz": 1.88, "highest_NQR_line_MHz": 0.94}, "S1": {"Vzz_1e21_V_per_m2": -1.68, "asymmetry": 0.0, "isotope": "33S", "quadrupole_coupling_size_MHz": 2.81, "highest_NQR_line_MHz": 1.41}, "S2": {"Vzz_1e21_V_per_m2": 3.0, "asymmetry": 0.91, "isotope": "33S", "quadrupole_coupling_size_MHz": 5.04, "highest_NQR_line_MHz": 2.84}}}, "ground_state": {"method": "r²SCAN", "program": "dft", "energy_above_hull_meV_per_atom": 43, "magnetic_order": "none"}, "notes_on_the_results": {"notes": ["By Löwdin's projections, Ga's p orbital along the axis of Vzz holds 0.57 electrons, and the two across it 0.55 each on average. These counts move charge from anions to cations, so they compare only between sites with like neighbours, and to about 0.03 electron. In our tests an imbalance of under 0.2 electron followed the gradient poorly.", "Where the asymmetry is near 1, Vzz's sign and axis say little."]}, "run_times": {"this_property": ["r²SCAN single point with electric field gradients (16 atoms, 5×5×5 k-mesh): 26 s on 4 vCPUs (Intel Xeon).", "r²SCAN single point (16 atoms, 5×5×5 k-mesh): 32 s on 4 vCPUs (Intel Xeon).", "Together these used 3.9 vCPU-minutes."]}}